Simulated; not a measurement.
{"formula": "Ta2NbC2", "space_group": "C2/c", "property": "electric field gradients and quadrupole couplings", "method": {"name": "r²SCAN", "program": "dft", "known_error": "In our tests on 74 crystals, 83 quadrupole couplings of various elements lay typically 10% from the measured ones, and within 25% four times in five, though small ones can be far off."}, "notes": ["The gradients are for atoms at rest. Vzz is the tensor's principal value of largest size. A coupling is the size of eQVzz/h, for the isotope's tabulated quadrupole moment Q (Stone, IAEA, INDC(NDS)-0833, 2021). A site's number counts its element's sites in the structure's order.", "Spin–orbit coupling is left out, which can move the gradients at and beside Ta. In our tests it moved some heavy elements' by next to nothing, and Bi's in Bi₂Se₃ by over half."], "caution": "Some of these results are doubtful; see the notes after them.", "structure": {"cell": {"a": 5.452, "b": 9.318, "c": 5.45, "beta": 110.62}, "sites": [["Ta", "4e", 0, 0.0746, 0.25], ["Ta", "4e", 0, 0.7489, 0.25], ["Nb", "4e", 0, 0.4236, 0.25], ["C", "8f", 0.2472, 0.0827, 1.0001]], "relaxed_in": "r²SCAN", "starting_structure": "a calculated one from the Alexandria database"}, "values": {"sites": {"Ta1": {"Vzz_1e21_V_per_m2": -11.6, "asymmetry": 0.34, "isotope": "181Ta", "quadrupole_coupling_size_MHz": 893, "highest_NQR_line_MHz": 189}, "Ta2": {"Vzz_1e21_V_per_m2": 31.2, "asymmetry": 0.04, "isotope": "181Ta", "quadrupole_coupling_size_MHz": 2393, "highest_NQR_line_MHz": 513}, "Nb": {"Vzz_1e21_V_per_m2": -3.84, "asymmetry": 0.37, "Vzz_axis": "towards a neighbouring C", "isotope": "93Nb", "quadrupole_coupling_size_MHz": 29.7, "highest_NQR_line_MHz": 4.89}, "C": {"Vzz_1e21_V_per_m2": 0.37, "asymmetry": 0.87}}}, "ground_state": {"method": "r²SCAN", "program": "dft", "energy_above_hull_meV_per_atom": 52, "magnetic_order": "none"}, "notes_on_the_results": {"notes": ["By Löwdin's projections, Nb's d orbitals hold 4.11 electrons, and dxy + dx²−y² − (dxz + dyz)/2 − dz² is +0.06, with z along the axis of Vzz. These counts move charge from anions to cations, so they compare only between sites with like neighbours, and to about 0.03 electron. A positive imbalance makes Vzz more positive, but uneven p orbitals, which aren't counted, often outweigh it.", "At Ta1, Ta2 and C, a coarser mesh of k-points may change the gradient by up to a quarter, or by 0.04 × 10²¹ V/m² where it is small.", "Where the asymmetry is near 1, Vzz's sign and axis say little."]}, "run_times": {"this_property": ["r²SCAN single point with electric field gradients, 2 runs (10 atoms): 15 s (1,584 k-points) and 29 s (15×15×15 k-mesh) on 16 vCPUs (AMD EPYC).", "r²SCAN single point (10 atoms, 9×9×9 k-mesh): 12 s on 16 vCPUs (AMD EPYC).", "Together these used 15 vCPU-minutes."]}}